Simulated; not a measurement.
{"material": "amorphous Si₇₂Ge₂₀Ti₈ oxide", "family": "silicate glasses and oxynitrides", "design": {"base": "Si", "second": "Ge", "second_percent": 20, "third": "Ti", "third_percent": 8, "fourth": null, "fourth_percent": 0, "nitrogen": 0}, "nominal_atomic_percent": {"Ge": 6.67, "O": 66.67, "Si": 24.0, "Ti": 2.67}, "method": "One cell of this glass, which learned potentials quenched from the melt and DFT then relaxed. One cell's values scatter about the glass's. Springs kept the hot anions from pairing. So fast a quench leaves more disorder than a real glass has, and the composition may really crystallise or unmix. VASP then calculated the cells in r²SCAN+rVV10 at one k-point, without spin. A cell counts as relaxed if no force is over 0.15 eV/Å. A learned potential proposes how the ions follow a strain or a field, and directions in which it slides are pinned. That can leave one cell's modulus a fifth too high. The moduli are Voigt's averages, an upper bound. Neighbours are counted within 1.32 times the cation's usual distance to its three nearest anions, and their means are over the cations. The mean bond length averages each kind of bond's median. The formation energy is from the elements' crystals and molecules, whose runs had their own cutoff and k-meshes, with no correction. The electrons' responses are plain r²SCAN's. The spectrum is of independent electrons on a finer mesh, with the empty bands raised by HSE06's shift. Tauc's line is fitted where α is 30,000 to 100,000 per cm, and no gap is given where it ends well below the cells' lowest transitions. The index is at 633 nm, from ε∞ in a finite field, with that spectrum's dispersion.", "check_against_measurements": {"summary": "Against measurements on dense films and bulk glasses of oxides and oxynitrides, this method's mean error, and its root-mean-square error in a change, were: density 1% low and 5% (45 cases); Young's modulus 18% low and 21% (29 cases); index 1% high and 3% (34 cases); dielectric constant κ 3% low and 37% (76 cases); Tauc gap 13% low and 23% (31 cases, and 1 with no value). Over amorphous materials of all sorts, they were 1% high and 2% for 50 bond lengths, and 1% high and 13% for 53 coordination numbers. No formation energy or thermal conductivity was compared.", "properties": {"density": {"bar": "met", "least_change_taken_as_resolved": "12%"}, "Young's modulus": {"bar": "missed, with an error in a change of 21% (23% among films), against a bar of 11% and 64% for predicting no change", "least_change_taken_as_resolved": "26%"}, "refractive index": {"bar": "missed, with an error in a change of 4.1% among films, against a bar of 3.5% and 19% for predicting no change", "least_change_taken_as_resolved": "7%"}, "dielectric constant κ": {"bar": "missed, with an error in a change of 37% (45% among films), against a bar of 15% and 90% for predicting no change", "least_change_taken_as_resolved": "57%"}, "Tauc gap": {"bar": "missed, with an error in a change of 23%, against a bar of 9% and 39% for predicting no change", "least_change_taken_as_resolved": "26%"}, "mean bond length": {"bar": "missed, with an error in a change of 2.7% among films, against a bar of 2% and 22% for predicting no change", "least_change_taken_as_resolved": "4%"}, "mean coordination number": {"bar": "missed, with an error in a change of 13% (15% among films), against a bar of 10% and 69% for predicting no change", "least_change_taken_as_resolved": "17%"}}}, "atoms_in_the_cell": {"Ge": 7, "O": 66, "Si": 24, "Ti": 2}, "density_g_per_cm3": 2.485, "youngs_modulus_gpa": 60.393, "mean_coordination": 4.03, "mean_bond_length_angstrom": 1.661, "formation_energy_ev_per_atom": -2.721, "static_dielectric_constant": 4.114, "refractive_index": 1.502, "bulk_modulus_gpa": 39.759, "shear_modulus_gpa": 24.219, "electronic_dielectric_constant": 2.226, "hse06_gap_between_levels_at_gamma_ev": 5.737, "failures": [], "structure_from_the_learned_potential": {"cubic_cell_side_angstrom": 11.601, "positions_angstrom": {"Ge": [[5.113, 1.903, 7.873], [4.626, 8.016, 0.363], [9.331, 9.587, 11.463], [4.743, 4.039, 10.284], [9.623, 3.831, 1.867], [6.159, 5.933, 5.264], [0.231, 10.807, 10.271]], "O": [[10.864, 9.788, 5.844], [10.779, 0.943, 4.542], [8.004, 10.461, 0.549], [10.626, 11.271, 2.302], [1.1, 9.553, 2.563], [10.097, 10.543, 10.218], [6.775, 1.843, 4.663], [3.79, 9.528, 0.338], [3.824, 0.871, 2.691], [6.817, 7.474, 9.018], [5.653, 10.902, 1.655], [0.834, 5.051, 3.782], [0.011, 7.41, 4.792], [5.263, 5.345, 9.239], [11.411, 5.608, 8.5], [7.407, 3.188, 10.135], [10.345, 0.642, 7.312], [1.236, 6.16, 11.402], [7.761, 0.388, 2.725], [5.114, 6.847, 4.249], [1.268, 5.651, 6.329], [3.643, 9.937, 3.283], [1.258, 1.359, 6.994], [8.764, 8.146, 10.713], [11.273, 2.95, 8.229], [9.672, 4.301, 9.811], [1.229, 9.447, 9.812], [4.646, 6.984, 1.717], [0.636, 7.956, 7.273], [5.842, 4.22, 5.139], [10.58, 9.09, 0.989], [2.205, 6.361, 8.808], [8.382, 3.649, 5.621], [3.141, 11.087, 7.108], [6.296, 7.999, 11.53], [5.556, 3.607, 0.184], [1.736, 9.307, 5.119], [0.751, 10.99, 0.344], [7.878, 6.174, 5.004], [2.474, 2.963, 3.701], [10.682, 4.874, 0.95], [3.221, 4.719, 10.753], [9.117, 4.709, 3.255], [0.427, 0.688, 9.401], [4.2, 9.32, 8.793], [4.525, 2.6, 9.348], [8.268, 11.322, 5.247], [5.744, 6.458, 6.863], [6.903, 1.259, 0.355], [3.511, 7.4, 10.686], [1.53, 4.083, 1.463], [8.136, 3.469, 1.056], [7.648, 5.105, 8.256], [3.821, 1.999, 6.69], [10.401, 5.241, 5.475], [5.731, 11.163, 4.209], [2.669, 7.586, 3.398], [5.413, 0.207, 8.218], [7.699, 5.77, 10.785], [0.488, 3.885, 10.537], [6.523, 2.636, 7.196], [3.409, 5.17, 3.043], [2.488, 0.606, 4.863], [10.446, 2.359, 2.287], [1.117, 1.055, 2.682], [3.249, 11.327, 9.775]], "Si": [[2.492, 1.383, 3.458], [11.119, 1.063, 2.959], [7.384, 7.356, 10.535], [2.527, 6.135, 10.385], [7.102, 11.554, 1.299], [0.017, 10.208, 1.571], [4.689, 11.112, 2.949], [6.344, 6.104, 8.299], [0.012, 1.392, 8.008], [2.046, 4.331, 2.981], [8.956, 4.948, 4.838], [6.871, 3.074, 5.672], [2.276, 9.14, 3.596], [4.081, 10.894, 8.413], [7.16, 0.341, 4.241], [0.989, 6.425, 7.742], [7.01, 2.843, 0.088], [0.406, 8.64, 5.793], [2.673, 0.873, 6.429], [0.582, 4.74, 0.322], [11.153, 4.187, 9.239], [8.125, 4.591, 9.725], [3.961, 6.664, 3.132], [0.25, 5.826, 5.063]], "Ti": [[10.034, 11.414, 5.741], [3.018, 9.571, 10.231]]}}, "structure_relaxed_by_dft": {"cubic_cell_side_angstrom": 11.597, "positions_angstrom": {"Ge": [[5.115, 1.894, 7.882], [4.635, 8.016, 0.364], [9.338, 9.579, 11.456], [4.723, 4.037, 10.289], [9.616, 3.831, 1.867], [6.151, 5.929, 5.274], [0.242, 10.804, 10.259]], "O": [[10.865, 9.808, 5.826], [10.774, 0.952, 4.535], [8.015, 10.468, 0.537], [10.623, 11.269, 2.283], [1.099, 9.551, 2.571], [10.106, 10.537, 10.211], [6.769, 1.846, 4.662], [3.784, 9.526, 0.361], [3.827, 0.869, 2.665], [6.807, 7.474, 9.02], [5.659, 10.882, 1.647], [0.84, 5.053, 3.787], [0.015, 7.418, 4.79], [5.246, 5.35, 9.252], [11.398, 5.62, 8.501], [7.379, 3.187, 10.127], [10.332, 0.66, 7.311], [1.224, 6.178, 11.405], [7.757, 0.393, 2.721], [5.108, 6.837, 4.249], [1.271, 5.667, 6.336], [3.643, 9.931, 3.274], [1.255, 1.319, 6.963], [8.774, 8.135, 10.709], [11.321, 2.962, 8.208], [9.656, 4.256, 9.774], [1.233, 9.434, 9.799], [4.645, 6.992, 1.723], [0.626, 7.972, 7.272], [5.836, 4.214, 5.161], [10.593, 9.079, 0.981], [2.194, 6.382, 8.816], [8.384, 3.641, 5.633], [3.153, 11.069, 7.114], [6.305, 7.989, 11.536], [5.545, 3.614, 0.193], [1.745, 9.314, 5.128], [0.774, 10.976, 0.336], [7.872, 6.164, 5.018], [2.464, 2.955, 3.698], [10.669, 4.883, 0.951], [3.197, 4.721, 10.749], [9.103, 4.693, 3.263], [0.436, 0.691, 9.387], [4.21, 9.312, 8.833], [4.505, 2.599, 9.347], [8.262, 11.323, 5.25], [5.715, 6.459, 6.867], [6.888, 1.261, 0.354], [3.516, 7.397, 10.699], [1.52, 4.088, 1.463], [8.133, 3.465, 1.049], [7.623, 5.102, 8.239], [3.823, 1.987, 6.696], [10.402, 5.244, 5.475], [5.724, 11.166, 4.201], [2.664, 7.582, 3.404], [5.424, 0.197, 8.236], [7.708, 5.761, 10.767], [0.479, 3.898, 10.534], [6.532, 2.617, 7.206], [3.41, 5.163, 3.033], [2.522, 0.591, 4.848], [10.455, 2.359, 2.266], [1.121, 1.035, 2.683], [3.245, 11.328, 9.772]], "Si": [[2.5, 1.376, 3.445], [11.118, 1.062, 2.95], [7.39, 7.35, 10.53], [2.518, 6.147, 10.391], [7.103, 11.55, 1.293], [0.028, 10.202, 1.566], [4.688, 11.105, 2.936], [6.321, 6.106, 8.301], [0.024, 1.395, 7.99], [2.044, 4.326, 2.979], [8.954, 4.942, 4.848], [6.87, 3.068, 5.682], [2.278, 9.14, 3.601], [4.092, 10.879, 8.42], [7.156, 0.345, 4.238], [0.981, 6.443, 7.748], [6.996, 2.846, 0.088], [0.406, 8.652, 5.79], [2.685, 0.853, 6.417], [0.574, 4.753, 0.324], [11.151, 4.188, 9.225], [8.114, 4.578, 9.702], [3.955, 6.66, 3.133], [0.254, 5.832, 5.065]], "Ti": [[10.025, 11.428, 5.739], [3.017, 9.588, 10.256]]}}, "run_times": ["melt and quench on the learned potential PET-MAD-S 1.6 (with VASP's single points, to correct its pressure), 6 runs (99 to 102 atoms): 6,720 to 11,714 s each on 4 vCPUs (AMD EPYC).", "r²SCAN+rVV10 relaxation in VASP, 6 runs (99 to 102 atoms): 489 to 1,484 s each on 16 vCPUs (AMD EPYC, Intel Xeon).", "r²SCAN response to a field in VASP, 4 runs (99 to 102 atoms): 1,122 to 2,566 s each on 16 vCPUs (AMD EPYC, Intel Xeon).", "r²SCAN+rVV10 force constants in VASP, 4 runs (99 to 102 atoms): 1,642 to 1,954 s each on 16 vCPUs (AMD EPYC).", "r²SCAN+rVV10 elastic constants in VASP, 6 runs (99 to 102 atoms): 1,732 to 3,166 s each on 16 vCPUs (AMD EPYC, Intel Xeon).", "HSE06 levels in VASP, 4 runs (99 to 102 atoms): 143 to 219 s each on 16 vCPUs (AMD EPYC, Intel Xeon).", "r²SCAN optical spectrum in VASP, 4 runs (99 to 102 atoms): 620 to 1,617 s each on 16 vCPUs (AMD EPYC, Intel Xeon)."]}